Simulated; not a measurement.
{"formula": "TlSbSiSe4", "space_group": "P2_1/m", "property": "orbital make-up of the electronic states", "method": {"name": "r²SCAN+rVV10, with Löwdin's projections of the states", "program": "our DFT code", "known_error": "In our tests on 61 crystals, our DFT code and VASP agreed within 0.05 eV on a centre and 1 point on a share nine times in ten, but another choice of orbitals often changes a share by 10 to 60% of itself, and typically moves a centre by 0.1 eV, or by 0.3 for an early metal's d and 0.7 for a metal's p."}, "notes": ["Our DFT code projects the states on free atoms' orbitals, made orthogonal by Löwdin's method, and our own script averages over energy, so counts and shares are approximate.", "A shell's centre is the mean energy of the middle 80% of its filled states, over all its element's atoms, and its marks are the means around their 10% and 90% points. Its count includes its share of the bonds, so a formally empty shell has one too.", "Energies are from the valence-band top, and states are counted down to −17 eV. A shell may have gaps between its marks, so its centre is a mean and needn't be a level. Weight in a distant band can pull a mark far out, and the centre too.", "The shares of the highest filled and the lowest empty state are means over any states that are degenerate with them. Those within 0.3 eV can differ, since a flatter band nearby can outweigh that state.", "The rest of the states lies in shells that aren't named, such as most elements' outer s, or in no orbital, as between the atoms.", "These states are calculated without spin–orbit coupling, which would split Sb 5p, Se 4p and Tl 6p.", "The remaining notes are on the crystal's structure and ground state.", "The gap in r²SCAN+rVV10 is typically 20 to 30% too narrow, by our tests."], "values": {"filled_shells": {"Tl 6s": {"electrons_per_atom": 1.9, "centre_eV": -4.38, "lower_mark_eV": -5.9, "upper_mark_eV": -1.2}, "Tl 6p": {"electrons_per_atom": 0.9, "centre_eV": null, "lower_mark_eV": null, "upper_mark_eV": -0.9}, "Sb 5s": {"electrons_per_atom": 1.9, "centre_eV": -8.07, "lower_mark_eV": -11.5, "upper_mark_eV": -1.2}, "Sb 5p": {"electrons_per_atom": 2.4, "centre_eV": null, "lower_mark_eV": null, "upper_mark_eV": -1.7}, "Si 3p": {"electrons_per_atom": 2.3, "centre_eV": null, "lower_mark_eV": null, "upper_mark_eV": -2.3}, "Se 4p": {"electrons_per_atom": 4.5, "centre_eV": -2.29, "lower_mark_eV": -5.7, "upper_mark_eV": -0.5}}, "shares_within_0.3_eV_of_the_valence_band_top_percent": {"Se 4p": 84, "Sb 5s": 9, "Tl 6s": 2, "Sb 5p": 1, "Tl 6p": 1, "Si 3p": 1, "the rest": 2}, "shares_within_0.3_eV_of_the_conduction_band_bottom_percent": {"Sb 5p": 49, "Se 4p": 24, "Tl 6p": 13, "Si 3p": 3, "Tl 6s": 1, "the rest": 10}, "shares_of_the_highest_filled_state_percent": {"Se 4p": 81, "Sb 5s": 12, "Tl 6s": 2, "Sb 5p": 1, "Si 3p": 1, "the rest": 3}, "shares_of_the_lowest_empty_state_percent": {"Sb 5p": 49, "Tl 6p": 20, "Se 4p": 18, "Si 3p": 4, "the rest": 9}}, "structure": {"cell": {"a": 6.692, "b": 6.918, "c": 8.846, "beta": 108.93}, "sites": [["Tl", "2e", 0.2484, 0.25, 0.0604], ["Sb", "2e", 0.2359, 0.25, 0.5184], ["Si", "2e", 0.7776, 0.25, 0.6852], ["Se", "2e", 0.577, 0.25, 0.8421], ["Se", "2e", 0.5746, 0.25, 0.4205], ["Se", "4f", -0.0015, 0.0076, 0.2723]], "relaxed_in": "r²SCAN+rVV10", "starting_structure": "a calculated one from the Alexandria database"}, "ground_state": {"method": "r²SCAN+rVV10", "program": "our DFT code", "energy_above_hull_meV_per_atom": 35, "magnetic_order": "none"}, "notes_on_the_results": {"notes": ["Part of Tl 6p lies far down, among the s bands, which pull its lower mark down to −13.4 eV, and can pull its centre too, which comes out at −4.27 eV, so neither is given as a value.", "Part of Sb 5p lies far down, among the s bands, which pull its lower mark down to −9.9 eV, and can pull its centre too, which comes out at −3.61 eV, so neither is given as a value.", "Part of Si 3p lies far down, among the s bands, which pull its lower mark down to −13.0 eV, and can pull its centre too, which comes out at −6.13 eV, so neither is given as a value."]}, "run_times": {"this_property": ["Our DFT code, r²SCAN+rVV10 single point with density of states (14 atoms, 48 k-points, 504-point k-mesh for the density of states): 68 s on 16 vCPUs (Intel Xeon)."]}}